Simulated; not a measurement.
{"formula": "Sr4Mg3F14", "space_group": "P-62m", "property": "band gap", "method": {"name": "HSE06, without phonons or spin–orbit coupling, but for the values that name the coupling", "program": "dft"}, "values": {"band_gap_eV": 9.26, "gap_type": "direct", "valence_top_at": "Γ", "conduction_bottom_at": "Γ", "least_direct_gap_eV": 9.26, "band_gap_with_spin_orbit_eV": 9.23}, "structure": {"cell": {"a": 6.674, "c": 7.169}, "sites": [["Sr", "2c", "1/3", "2/3", 0], ["Sr", "2e", 0, 0, 0.2377], ["Mg", "3g", 0.4619, 0, 0.5], ["F", "2d", "1/3", "2/3", 0.5], ["F", "3f", 0.7345, 0, 0], ["F", "3g", 0.7571, 0, 0.5], ["F", "6i", 0.3928, 0, 0.2369]], "relaxed_in": "r²SCAN", "starting_structure": "a guess, made by putting other elements into another crystal's structure, and relaxing or resizing it with learned potentials"}, "ground_state": {"method": "r²SCAN", "program": "dft", "energy_above_hull_meV_per_atom": 25, "band_gap_eV": 7.92, "magnetic_order": "none"}, "notes_on_the_results": {"notes": ["The gap with spin–orbit coupling is HSE06's, less the 0.03 eV that the coupling takes from the gap in r²SCAN on this structure."], "on_the_method": {"known_error": "In our tests on 19 halides to which it gave over 6 eV, HSE06 was 2 eV narrower than the measured gap on average."}}, "run_times": {"this_property": ["HSE06 single point with band energies (21 atoms, 3×3×3 k-mesh, bands at 4 k-points): 28 s on 16 vCPUs (AMD EPYC).", "r²SCAN+SOC single point with band energies (21 atoms, 4×4×4 k-mesh, with a search for the band edges over many further k-points): 61 s on 16 vCPUs (AMD EPYC).", "Together these used 24 vCPU-minutes.", "Of these, the runs added for a study of the band edges with spin–orbit coupling (methods run: r²SCAN+SOC) used 16 vCPU-minutes.", "A calculation may also rest on runs that weren't added for it."]}}